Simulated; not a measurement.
{"material": "amorphous SiO₂", "defect": "As in place of Si", "method": "These results are calculated by density functional theory, in the hybrid HSE06 unless a key names another functional. The film is modelled by 6 periodic cells, with no surface, which were chosen from 12 for a low energy, a wide gap and few dangling bonds. First the learned potential PET-MAD-S 1.6 quenched them from the melt at about 80 K/ps, with springs to keep hot anions from pairing. r²SCAN then aged each by keeping whichever of over 100 local disturbances lowered it, and r²SCAN+rVV10 relaxed it to zero stress. Plain r²SCAN then relaxed its atoms once more. Each site is a random Si atom of a cell. The film only relaxes about the defect, and isn't melted or annealed with it, so an impurity that was there during growth may be bonded otherwise. Our plane-wave PAW DFT code relaxed each charge at fixed volume and spin, first in r²SCAN (500 eV) from distorted starts and from the neighbouring charges' structures, and then in HSE06 (450 eV) from the best of those, at the k-point (¼, ¼, ¼), with Γ too for the band edges. Spin–orbit coupling and zero-point motion are left out. Charged cells have Kumagai and Oba's correction, and vertical levels that of Gake et al., both in our own code, with the film's dielectric constants from perturbation theory in r²SCAN, at Γ in one to three of its cells.", "known_error": "In our tests, mostly on vacancies, H and main-group guests in oxides and nitrides, a site's thermodynamic level in HSE06 moved by 0.05 eV in VASP at the same structures (root mean square), by 0.2 in a cell four times as large, and by 0.2 with 60% more starts, which moved a mean of six sites by 0.1. Most hardly moved, and a few by 1 eV or more. Those starts moved HSE06's vertical levels by 0.4 eV, and formation energies in both HSE06 and r²SCAN by 0.2, apart from two sites in Si₃N₄. Where we compared them, HSE06's gaps of such cells lay from about 1.5 eV under measured ones (SiO₂ and AlN) to about 1 over (Nb₂O₅), so whether a level near an edge is in a real film's gap isn't settled.", "check_against_measurements": "In HSE06, eleven vertical levels in amorphous oxides were 0.9 eV from measured absorption, photoemission and detrapping energies (root mean square), which misses our bar of 0.6, though an absorption also has the attraction that these leave out. The error in a change was 1.2 eV, against 2.1 for predicting none. HSE06's thermodynamic levels in two silicate glasses failed against redox potentials in melts: under 80% of pairs were in order, and changes were worse than predicting none. A melt compensates each charge and these cells don't, and the errors follow the defect's charge, by about 1 eV for each unit.", "warnings": ["Some of these results are doubtful; see the notes after them."], "definitions": "A level is the Fermi level at which two relaxed charges are equal in energy, whatever barrier lies between them. A vertical level keeps the atoms of its first charge, and has no attraction between electron and hole. Each method's edges are its own highest filled and lowest empty levels of the same cell with nothing added. They can be tail states, and they and the film's own traps can lie on the miscoordinated atoms that a fast quench leaves. U is the level at which a charge gains an electron less that at which it loses one. It is given only at sites where every carrier is on or beside the defect, and the spin on the As changes in both steps with no bond between anions made or broken, so its mean needn't be the difference of the mean levels. A carrier counts as spread if under about half of it lies in a sphere of 15 atoms' volume. So small a cell can't hold a shallow, hydrogen-like state. A state with no unpaired electron is spin-restricted. Each method has its own state of each charge, which is the lowest that it found, except that one with a spread carrier has to be 0.7 eV lower to count, and one with a carrier trapped elsewhere 0.5 eV. Charges that weren't tried can be lower, as the film itself can trap further carriers. A bond is any contact within 0.45 Å of the covalent radii's sum that no third atom bridges at over 80°. Formation energies have the Fermi level at the method's own valence edge, and exchange atoms with black As and Si. They leave out what the glass itself gained, where undoing the defect shows a gain. If the As held all the change, its formal valence would be the charge plus 4.", "charges_tried": ["+1", "0", "−1"], "sites": 6, "levels": [{"charges": "+1/0", "above_valence_edge_in_hse06_ev": {"mean": 3.87, "standard_deviation": 0.28, "sites": 6}, "below_conduction_edge_in_hse06_ev": {"mean": 3.63, "standard_deviation": 0.26, "sites": 6}, "above_valence_edge_by_site_in_hse06_ev": [3.9, 4.36, 3.9, 3.81, 3.62, 3.59], "above_valence_edge_in_r2scan_ev": {"mean": 2.85, "standard_deviation": 0.3, "sites": 6}}, {"charges": "0/−1", "above_valence_edge_in_hse06_ev": {"mean": 3.91, "standard_deviation": 0.06, "sites": 6}, "below_conduction_edge_in_hse06_ev": {"mean": 3.59, "standard_deviation": 0.07, "sites": 6}, "above_valence_edge_by_site_in_hse06_ev": [3.95, 3.82, 3.98, 3.89, 3.86, 3.95], "above_valence_edge_in_r2scan_ev": {"mean": 3.04, "standard_deviation": 0.09, "sites": 6}}, {"charges": "+1/−1", "above_valence_edge_in_hse06_ev": {"mean": 3.89, "standard_deviation": 0.13, "sites": 6}, "below_conduction_edge_in_hse06_ev": {"mean": 3.61, "standard_deviation": 0.11, "sites": 6}, "above_valence_edge_by_site_in_hse06_ev": [3.93, 4.09, 3.94, 3.85, 3.74, 3.77], "above_valence_edge_in_r2scan_ev": {"mean": 2.95, "standard_deviation": 0.13, "sites": 6}}], "vertical_levels": [{"from_charge": "+1", "to_charge": "0", "above_valence_edge_in_hse06_ev": {"mean": 6.53, "standard_deviation": 0.22, "sites": 6}, "below_conduction_edge_in_hse06_ev": {"mean": 0.97, "standard_deviation": 0.2, "sites": 6}, "above_valence_edge_by_site_in_hse06_ev": [6.49, 6.92, 6.54, 6.42, 6.26, 6.53]}, {"from_charge": "0", "to_charge": "+1", "above_valence_edge_in_hse06_ev": {"mean": 1.14, "standard_deviation": 0.18, "sites": 6}, "below_conduction_edge_in_hse06_ev": {"mean": 6.35, "standard_deviation": 0.19, "sites": 6}, "above_valence_edge_by_site_in_hse06_ev": [1.03, 1.31, 1.1, 1.41, 0.92, 1.07]}, {"from_charge": "0", "to_charge": "−1", "above_valence_edge_in_hse06_ev": {"mean": 5.93, "standard_deviation": 0.21, "sites": 6}, "below_conduction_edge_in_hse06_ev": {"mean": 1.56, "standard_deviation": 0.21, "sites": 6}, "above_valence_edge_by_site_in_hse06_ev": [5.84, 6.23, 5.94, 6.15, 5.68, 5.77]}, {"from_charge": "−1", "to_charge": "0", "above_valence_edge_in_hse06_ev": {"mean": 1.99, "standard_deviation": 0.56, "sites": 5}, "below_conduction_edge_in_hse06_ev": {"mean": 5.51, "standard_deviation": 0.55, "sites": 5}, "above_valence_edge_by_site_in_hse06_ev": [2.39, 1.31, null, 1.45, 2.35, 2.43], "notes_on_hse06": ["At 1 of the 6 sites there is no value, as a carrier lay away from the defect, the orbital nearest the gap wasn't the defect's, the changed state wasn't found on it, or a calculation failed. The mean leaves such sites out."]}], "u_by_charge_in_hse06_ev": {"0": {"mean": 0.04, "standard_deviation": 0.31, "sites": 6}}, "states_in_hse06": [{"charge": "+1", "sites_where_it_is_the_lowest_of_the_charges_tried_somewhere_in_the_gap": 6, "sites_by_unpaired_electrons": {"0": 6}, "bonds_of_the_added_As": {"O": {"mean_number": 4.0, "mean_length_angstrom": 1.67}}, "formation_energy_in_r2scan_ev": {"mean": 3.93, "standard_deviation": 0.09, "sites": 6}}, {"charge": "0", "sites_by_where_its_carriers_lie": {"on or beside the defect": 6}, "sites_where_it_is_the_lowest_of_the_charges_tried_somewhere_in_the_gap": 5, "sites_by_unpaired_electrons": {"1": 6}, "sites_by_element_with_most_spin": {"As": 6}, "spin_on_the_added_As_where_the_state_has_unpaired_electrons": {"mean": 0.39, "standard_deviation": 0.03, "sites": 6}, "bonds_of_the_added_As": {"O": {"mean_number": 4.0, "mean_length_angstrom": 1.79}}, "formation_energy_in_r2scan_ev": {"mean": 6.79, "standard_deviation": 0.32, "sites": 6}}, {"charge": "−1", "sites_by_where_its_carriers_lie": {"on or beside the defect": 6}, "sites_where_it_is_the_lowest_of_the_charges_tried_somewhere_in_the_gap": 6, "sites_by_unpaired_electrons": {"0": 6}, "bonds_of_the_added_As": {"O": {"mean_number": 3.3, "mean_length_angstrom": 1.83}}, "formation_energy_in_r2scan_ev": {"mean": 9.83, "standard_deviation": 0.3, "sites": 6}}], "film": {"cells": 6, "atoms_in_a_cell": {"O": 72, "Si": 36}, "atoms_of_all_its_cells_by_number_of_bonds_in_r2scan": {"O": {"2": 432}, "Si": {"4": 216}}, "density_in_r2scan_rvv10_g_per_cm3": 2.26, "static_dielectric_constant_in_r2scan": 3.8, "electronic_dielectric_constant_in_r2scan": 2.14, "gap_in_hse06_ev": 7.49, "gap_in_r2scan_ev": 6.37, "cells_found_to_trap_one_hole_stably_with_nothing_added_in_hse06": "2 of 6", "cells_found_to_trap_one_electron_stably_with_nothing_added_in_hse06": "1 of 6"}, "notes_on_the_results": {"warnings": ["HSE06 often shares a hole between two O in silica, as at five of our six sites of Al there, where spin resonance finds it on one."]}, "run_times": ["a batch of r²SCAN relaxations in our DFT code, 87 runs (108 atoms): 14 to 645 s each on 16 vCPUs (AMD EPYC, Intel Xeon).", "a batch of r²SCAN single points in our DFT code, 6 runs (108 atoms): 9 to 12 s each on 16 vCPUs (AMD EPYC).", "a batch of HSE06 relaxations in our DFT code, 30 runs (108 atoms): 65 to 225 s each on 16 vCPUs (AMD EPYC).", "a batch of HSE06 single points in our DFT code, 12 runs (108 atoms): 28 to 608 s each on 16 vCPUs (AMD EPYC)."]}